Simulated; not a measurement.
{"formula": "MgCu5In7", "space_group": "Imm2", "property": "optical response and colour of a metal", "method": {"name": "r²SCAN", "program": "dft", "known_error": "In our tests on 21 metals, its reflectance near 633 nm missed the measured one by 4 percentage points in the median, but by 19 to 28 in copper, TiN and AuAl₂, and in an earlier test by 38 in VN."}, "notes": ["The spectrum is that of independent particles, without local fields or spin–orbit coupling. The free electrons' damping isn't calculated, but taken as 0.1 eV. The transitions between bands are smeared by 0.1 eV, and their lifetimes, which would smooth peaks and dips, are left out.", "A reflectance is a flat surface's at normal incidence, and the colour is that of its mirror reflection in daylight. They and ε are means over polarisations. The film is free-standing and has that mean ε, and the sunlight is AM1.5G. The sphere is far smaller than the wavelength, and a value for a range is a mean over photon energy.", "r²SCAN puts the filled d bands of Cu too high, so any transitions from them begin too low, in a true metal by some tenths of an eV.", "The lowest plasmon is taken as the first energy at which ε₁ rises through zero with an ε₂ under 2, or under 5 if that zero is sharp. The strongest peak of energy loss can lie far higher. Over 8 eV ε₁ often grazes zero, so the plasmon can be many eV wide, and another zero could have counted. Its energy hasn't been tested against measurement."], "caution": "The crystal's structure or ground state is in some doubt; see the notes after the results.", "values": {"unscreened_plasma_energy_of_free_electrons_eV": 5.62, "least_unscreened_plasma_energy_over_polarisations_eV": 5.23, "polarisation_of_plasmon_and_onset": "along a", "lowest_plasmon_eV": 11.81, "interband_onset_eV": null, "reflectance_percent": {"450 nm": 78, "550 nm": 79, "633 nm": 81, "650 nm": 81}, "permittivity_at_633_nm": {"ε1": -28, "ε2": 23}, "interband_ε2": {"0.5 eV": 169, "0.75 eV": 124, "1 eV": 78, "1.25 eV": 57, "1.5 eV": 42, "2 eV": 22, "3 eV": 8.6, "5 eV": 3.8}, "plasmonic_quality_−ε1/ε2_at_633_nm": 1.2, "colour_CIELAB": {"L*": 91, "a*": 0, "b*": 1, "C*": 1}, "sunlight_absorbed_by_an_opaque_piece_percent": 20, "daylight_through_a_10_nm_film_percent": 16, "width_of_hyperbolic_range_eV": 0.0, "absorption_of_a_small_sphere_in_water_um2_per_um3": {"400 to 700 nm": 8.9, "700 to 1350 nm": 1.9}, "mean_interband_ε2_from_800_to_2500_nm": 89}, "structure": {"cell": {"a": 5.537, "b": 9.036, "c": 9.74}, "sites": [["Mg", "2a", 0, 0, 0], ["Cu", "2b", 0, 0.5, 0.333], ["Cu", "8e", 0.2388, 0.2357, 0.8489], ["In", "2a", 0, 0, 0.4118], ["In", "2a", 0, 0, 0.7126], ["In", "2b", 0, 0.5, 0.8376], ["In", "4d", 0, 0.3272, 0.5782], ["In", "4d", 0, 0.3158, 0.1097]], "relaxed_in": "r²SCAN", "starting_structure": "a guess, made by putting other elements into a known structure and scaling its cell"}, "ground_state": {"method": "r²SCAN", "program": "dft", "energy_above_hull_meV_per_atom": 102, "magnetic_order": "none"}, "notes_on_the_results": {"notes": ["The free electrons' plasma energy is 5.62 eV (6.0 along a, 5.6 along b and 5.2 along c). The plasmon is given for light polarised along a, where the crystal conducts best. With the transitions between bands, the lowest plasmon lies at 11.81 eV, where that polarisation's ε₁ rises through zero and ε₂, with the free electrons' part, is 0.53.", "For light polarised along a, the ε₂ of the transitions between bands is already over 1 at 0.3 eV, the lowest energy that is looked at, so no onset is given. A clear window, in which it stays under 1 just above the plasmon, is looked for only where the plasmon lies under 5 eV.", "The absorption of a small sphere of it in water has no strong, clear peak between 0.5 and 5 eV, but rises to 113 μm² per μm³ by 5 eV. The sphere's plasmon needs ε₁ near −3.5 and a small ε₂.", "The remaining notes are on the crystal's structure and ground state.", "The crystal's relaxation moved far from the starting structure."]}, "run_times": {"this_property": ["r²SCAN single point with independent-particle optics (13 atoms, 256 k-points, 128-point k-mesh for the optics, 171 bands, k·p interpolation between the k-points): 2.4 min on 4 vCPUs (AMD EPYC)."]}}